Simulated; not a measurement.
{"formula": "Ti6InSn", "space_group": "Amm2", "property": "Mössbauer parameters", "of": {"nucleus": "119Sn"}, "method": {"name": "r²SCAN", "program": "dft", "known_error": "In our tests its isomer shifts missed 27 measured ones by 0.12 mm/s on average, and its splittings were typically a quarter off, and too large for tin(II)."}, "notes": ["The parameters are for atoms at rest. Velocities are for the γ ray of 23.87 keV. The splitting has the sign of eQVzz, for the excited level's tabulated quadrupole moment Q of −132 mb (Stone, IAEA, INDC(NDS)-0833, 2021).", "The hyperfine field rests on the calculated magnetic order, leaves out its orbital and dipolar parts, and isn't given as a value. At Sb in Pd₂MnSb it was 15% too large (Phys. Rev. C 13, OSTI 7362589).", "The isomer shift is against CaSnO₃ or SnO₂, from the density at the nucleus by a straight line that is fitted to the measured shifts of 27 sites. How well it ranks similar crystals hasn't been tested.", "Spin–orbit coupling is left out, which can move the gradients at and beside In and Sn. In our tests it moved some heavy elements' by next to nothing, and Bi's in Bi₂Se₃ by over half.", "The gradients are those of the magnetic state, whose order, uneven filling of the orbitals or slight distortion can give a site a gradient or an asymmetry that the structure's symmetry forbids."], "caution": "The crystal's structure or ground state is in some doubt; see the notes after the results.", "values": {"sites": {"Sn": {"isomer_shift_mm_per_s": 1.5, "quadrupole_splitting_mm_per_s": -0.19, "Vzz_1e21_V_per_m2": 2.21, "asymmetry": 0.47, "Vzz_axis": "along b (towards a neighbouring Ti)", "contact_hyperfine_field_T": null}}}, "structure": {"cell": {"a": 4.752, "b": 6.121, "c": 9.967}, "sites": [["Ti", "2a", 0, 0, 0], ["Ti", "2b", 0.5, 0, 0.2843], ["Ti", "4d", 0, 0.2406, 0.7331], ["Ti", "4e", 0.5, 0.2417, 0.5541], ["In", "2a", 0, 0, 0.4751], ["Sn", "2b", 0.5, 0, 0.8107]], "relaxed_in": "r²SCAN", "starting_structure": "a calculated one from the Open Quantum Materials Database"}, "ground_state": {"method": "r²SCAN", "program": "dft", "energy_above_hull_meV_per_atom": 7, "magnetic_order": "antiferromagnetic"}, "notes_on_the_results": {"notes": ["At Sn the calculation gives a contact hyperfine field of size 2.7 T.", "By Löwdin's projections, Sn's valence shell holds 1.38 s and 3.42 p electrons, of which the p orbital along the axis of Vzz holds 1.13 electrons, and the two across it 1.15 each on average. These counts move charge from anions to cations, so they compare only between sites with like neighbours, and to about 0.03 electron. In our tests an imbalance of under 0.2 electron followed the gradient poorly. In a few test crystals an s electron was worth about +3.6 mm/s of shift, and a p electron −0.4.", "The remaining notes are on the crystal's structure and ground state.", "The crystal's relaxation began in space group P-6m2 with 8 atoms in the primitive cell, and didn't keep that symmetry.", "Only some starts reach its moments, and DFT often gives such a metal moments that the real one lacks, so this one's may not be real."]}, "run_times": {"this_property": ["r²SCAN single point with electric field gradients, 2 runs (16 atoms, spin-polarised): 3.8 min (320 k-points) and 5.3 min (640 k-points) on 16 vCPUs (AMD EPYC).", "r²SCAN single point (16 atoms, 550 k-points, spin-polarised): 5.5 min on 16 vCPUs (AMD EPYC).", "Together these used 3.9 vCPU-hours."]}}